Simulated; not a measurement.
{"material": "ZrRuSi on Si(111)", "family": "metallic compounds on silicon and germanium", "design": {"semiconductor": "Si", "face": "(111)", "contact": "ZrRuSi"}, "name": "ZrRuSi on Si(111)", "semiconductor": "Si", "semiconductor_face": "(111)", "contact": "ZrRuSi", "contact_structure": "relaxed from COD 1527597", "contact_space_group": "P-62m", "spin": "none, so any magnetic order is left out", "terminating_element": null, "segregated_element": null, "method": "Periodic cells of alternating semiconductor and contact, each with two interfaces and its own orientation of the contact, which takes the strain. The learned potential PET-MAD chose each cell's endings and arrangement. Our DFT code then relaxed all but the semiconductor's middle in r²SCAN (PAW, 480 eV). A barrier joins r²SCAN's Fermi level to the bulk's HSE06 band edges through the electrostatic potential in that middle, with spin–orbit coupling in the valence edge. It and the interface energy are means of the cell's two interfaces. The interface energy is against the bulk semiconductor and the strained contact, whose strain energy is the learned potential's, at the chemical potentials given, which are in the middle of any range that is left free, and against the pure element for any added atoms. That with no reservoir has each cell at the potentials that favour it least, of those that the two crystals allow. A relaxation has settled once its forces are under 0.12 eV/Å and the next step promises under 0.03 eV, or once they are under 0.35 eV/Å and two steps have gained under 0.03 eV.", "check_against_measurements": {"summary": "This method failed its comparison with measurements on such contacts. Against published barriers of 12 compound contacts on Si and Ge, half of them sputtered nitrides and most with one reading, it was 0.30 eV off (root mean square). The difference between two contacts was 0.36 eV off, which is worse than the 0.26 eV of predicting none, and had the right sign in only 7 of 18 pairs that differ by 0.2 eV or more. Three of the nitrides, including the worst miss, had an amorphous layer at the interface, which the calculation lacks, but it fails without them too. SiGe and interface energies are unchecked. So these values are this method's, and aren't known to be a real contact's.", "properties": {}}, "notes": ["every interface is clean and at 0 K; the search lets the outer 3 to 4 Å of each crystal mix, which for a reactive metal can take up most or all of the contact, as that may be only 11 Å thick", "the search is short and can miss the lowest arrangement, and the barriers have no image lowering or band bending", "the k-mesh is shifted to leave out the zone's centre, so states at a band's very edge aren't sampled; a negative barrier means that the Fermi level lies in the band, and its size is rough", "VASP supplied the band edges' small steps from the k-mesh to the true extrema, and the spin–orbit shift"], "caution": "Some of these results are doubtful; see the notes after them.", "electron_barrier_eV": 0.24, "hole_barrier_eV": 0.88, "hse06_band_gap_eV": 1.12, "interface_energy_J_per_m2": 0.81, "interface_energy_with_no_reservoir_J_per_m2": 1.74, "values_are": "means over the cells", "cells_without_a_result": 0, "barrier_standard_error_eV": 0.12, "barrier_standard_error_is": "from the difference between a cell's two interfaces", "chemical_potentials_against_the_elements_eV": {"Si": 0.0, "Zr": -1.49, "Ru": -1.49}, "cells": [{"contact_face": "(0001)", "contact_strains_percent": [-0.3, -0.3], "area_angstrom2": 38.4, "formula": "Ru9Si58Zr12", "electron_barrier_eV": 0.17, "hole_barrier_eV": 0.95, "interface_energy_J_per_m2": 0.89, "rough_electron_barriers_at_the_semiconductors_upper_and_lower_faces_from_the_field_in_its_middle_eV": [0.07, 0.28], "k_mesh": [6, 6, 1], "largest_force_eV_per_angstrom": 0.066, "relaxation_settled": true, "thickest_mixed_layer_angstrom": 0.0, "contact_atoms": 31, "contact_atoms_over_3.6_angstrom_from_the_semiconductors": 23, "structure_from_the_learned_potential": {"lattice_angstrom": [[0.0, 6.662, 0.0], [-5.77, -3.331, 0.0], [-1.933, -1.122, 38.231]], "species": ["Si", "Si", "Ru", "Ru", "Ru", "Si", "Zr", "Zr", "Zr", "Si", "Si", "Si", "Si", "Si", "Si", "Si", "Si", "Si", "Si", "Si", "Si", "Si", "Si", "Si", "Si", "Si", "Si", "Si", "Si", "Si", "Si", "Si", "Si", "Si", "Si", "Si", "Si", "Si", "Si", "Si", "Si", "Si", "Si", "Si", "Si", "Si", "Si", "Si", "Si", "Si", "Si", "Si", "Si", "Si", "Si", "Si", "Si", "Zr", "Zr", "Zr", "Si", "Ru", "Ru", "Ru", "Si", "Si", "Zr", "Zr", "Zr", "Si", "Ru", "Si", "Ru", "Si", "Ru", "Zr", "Zr", "Zr", "Si"], "cartesian_positions_angstrom": [[-5.76, -1.104, -15.462], [-3.839, 2.225, -15.461], [-0.485, 6.383, -15.278], [-1.916, 3.904, -15.276], [-3.349, -0.278, -15.273], [-1.915, 5.558, -13.613], [-5.198, 0.791, -13.578], [-1.915, 1.77, -13.581], [-4.406, 4.122, -13.58], [-3.834, 2.222, -11.44], [-5.758, -1.112, -11.439], [-1.908, 5.55, -11.31], [-5.727, 3.348, -10.587], [-3.863, 0.017, -10.59], [-1.909, 3.297, -10.587], [-5.747, 3.345, -8.232], [-3.86, 0.013, -8.235], [-1.918, 3.312, -8.233], [-3.833, 4.449, -7.463], [-1.92, 1.103, -7.462], [-0.004, 4.449, -7.462], [-1.923, 1.11, -5.104], [-3.846, -2.221, -5.104], [0.0, 4.442, -5.104], [0.0, 2.221, -4.318], [-1.923, -1.11, -4.318], [-3.846, 2.221, -4.318], [0.0, 2.221, -1.963], [-1.923, -1.11, -1.963], [-3.846, 2.221, -1.963], [-3.846, 0.0, -1.178], [0.0, 6.662, -1.178], [-1.923, 3.331, -1.178], [-3.846, 0.0, 1.178], [0.0, 6.662, 1.178], [-1.923, 3.331, 1.178], [-1.923, 1.11, 1.963], [-3.846, -2.221, 1.963], [0.0, 4.442, 1.963], [-1.923, 1.11, 4.318], [-3.846, -2.221, 4.318], [0.0, 4.442, 4.318], [0.0, 2.221, 5.104], [-1.923, -1.11, 5.104], [-3.846, 2.221, 5.104], [-1.937, 5.546, 7.463], [-3.853, 2.228, 7.464], [-5.769, -1.118, 7.464], [-3.853, 0.014, 8.232], [-1.915, 3.32, 8.232], [-0.02, 6.651, 8.234], [-1.912, 3.316, 10.584], [-3.861, 0.032, 10.584], [-0.038, -0.015, 10.586], [-3.86, -2.22, 11.314], [-1.937, 1.108, 11.459], [-0.014, 4.439, 11.459], [-3.851, 0.572, 13.528], [-0.509, 6.362, 13.529], [-1.427, 3.031, 13.532], [-3.851, 4.432, 13.632], [-5.285, -1.404, 15.275], [-3.849, 2.776, 15.28], [-2.419, 5.257, 15.282], [-5.772, 1.101, 15.414], [-1.925, 1.1, 15.416], [-3.848, 0.523, 17.257], [-0.462, 6.389, 17.258], [-1.469, 3.059, 17.26], [-3.853, 4.435, 17.209], [-5.249, -1.423, 19.097], [-5.772, 1.103, 19.095], [-2.454, 5.239, 19.1], [-1.925, 1.103, 19.096], [-3.85, 2.819, 19.102], [-3.849, 0.519, 20.927], [-0.459, 6.393, 20.927], [-1.473, 3.064, 20.929], [-3.854, 4.437, 21.005]]}, "structure_relaxed_in_r2scan": {"lattice_angstrom": [[0.0, 6.662, 0.0], [-5.77, -3.331, 0.0], [-2.013, -1.064, 38.433]], "species": ["Si", "Si", "Ru", "Ru", "Ru", "Si", "Zr", "Zr", "Zr", "Si", "Si", "Si", "Si", "Si", "Si", "Si", "Si", "Si", "Si", "Si", "Si", "Si", "Si", "Si", "Si", "Si", "Si", "Si", "Si", "Si", "Si", "Si", "Si", "Si", "Si", "Si", "Si", "Si", "Si", "Si", "Si", "Si", "Si", "Si", "Si", "Si", "Si", "Si", "Si", "Si", "Si", "Si", "Si", "Si", "Si", "Si", "Si", "Zr", "Zr", "Zr", "Si", "Ru", "Ru", "Ru", "Si", "Si", "Zr", "Zr", "Zr", "Si", "Ru", "Si", "Ru", "Si", "Ru", "Zr", "Zr", "Zr", "Si"], "cartesian_positions_angstrom": [[-5.69, -1.19, -15.611], [-3.734, 2.197, -15.611], [-0.378, 6.317, -15.377], [-1.81, 3.837, -15.376], [-3.281, -0.322, -15.575], [-1.898, 5.541, -13.736], [-5.118, 0.738, -13.817], [-1.842, 1.709, -13.751], [-4.322, 4.077, -13.751], [-3.847, 2.193, -11.496], [-5.744, -1.096, -11.496], [-1.923, 5.553, -11.389], [-5.736, 3.333, -10.62], [-3.843, -0.001, -10.587], [-1.907, 3.302, -10.622], [-5.767, 3.345, -8.25], [-3.866, 0.011, -8.228], [-1.933, 3.322, -8.252], [-3.844, 4.443, -7.462], [-1.923, 1.108, -7.462], [-0.012, 4.448, -7.464], [-1.923, 1.11, -5.104], [-3.846, -2.221, -5.104], [0.0, 4.442, -5.104], [0.0, 2.221, -4.318], [-1.923, -1.11, -4.318], [-3.846, 2.221, -4.318], [0.0, 2.221, -1.963], [-1.923, -1.11, -1.963], [-3.846, 2.221, -1.963], [-3.846, 0.0, -1.178], [0.0, 6.662, -1.178], [-1.923, 3.331, -1.178], [-3.846, 0.0, 1.178], [0.0, 6.662, 1.178], [-1.923, 3.331, 1.178], [-1.923, 1.11, 1.963], [-3.846, -2.221, 1.963], [0.0, 4.442, 1.963], [-1.923, 1.11, 4.318], [-3.846, -2.221, 4.318], [0.0, 4.442, 4.318], [0.0, 2.221, 5.104], [-1.923, -1.11, 5.104], [-3.846, 2.221, 5.104], [-1.924, 5.548, 7.462], [-3.845, 2.22, 7.462], [-5.76, -1.118, 7.463], [-3.838, -0.0, 8.244], [-1.908, 3.321, 8.222], [0.003, 6.652, 8.244], [-1.909, 3.321, 10.568], [-3.869, 0.034, 10.594], [-0.045, -0.002, 10.594], [-3.844, -2.226, 11.352], [-1.942, 1.119, 11.467], [-0.017, 4.451, 11.466], [-3.85, 0.581, 13.522], [-0.506, 6.373, 13.521], [-1.465, 3.065, 13.535], [-3.825, 4.426, 13.696], [-5.298, -1.383, 15.28], [-3.843, 2.779, 15.392], [-2.405, 5.269, 15.385], [-5.765, 1.107, 15.381], [-1.918, 1.106, 15.38], [-3.854, 0.561, 17.27], [-0.491, 6.386, 17.271], [-1.438, 3.049, 17.274], [-3.927, 4.49, 17.259], [-5.246, -1.414, 19.288], [-5.761, 1.106, 19.113], [-2.438, 5.242, 19.101], [-1.917, 1.103, 19.113], [-3.837, 2.818, 19.095], [-3.834, 0.552, 20.946], [-0.473, 6.373, 20.947], [-1.44, 3.05, 20.98], [-3.761, 4.388, 21.058]]}}, {"contact_face": "(10-10)", "contact_strains_percent": [4.1, -0.3], "area_angstrom2": 51.3, "formula": "Ru12Si66Zr16", "electron_barrier_eV": 0.31, "hole_barrier_eV": 0.81, "interface_energy_J_per_m2": 0.73, "rough_electron_barriers_at_the_semiconductors_upper_and_lower_faces_from_the_field_in_its_middle_eV": [0.1, 0.52], "k_mesh": [4, 4, 1], "largest_force_eV_per_angstrom": 0.08, "relaxation_settled": true, "thickest_mixed_layer_angstrom": 0.0, "contact_atoms": 42, "contact_atoms_over_3.6_angstrom_from_the_semiconductors": 28, "structure_from_the_learned_potential": {"lattice_angstrom": [[7.693, 0.0, 0.0], [-3.846, 6.662, 0.0], [-0.87, 0.842, 33.764]], "species": ["Ru", "Ru", "Si", "Si", "Zr", "Zr", "Zr", "Zr", "Si", "Si", "Si", "Si", "Si", "Si", "Si", "Si", "Si", "Si", "Si", "Si", "Si", "Si", "Si", "Si", "Si", "Si", "Si", "Si", "Si", "Si", "Si", "Si", "Si", "Si", "Si", "Si", "Si", "Si", "Si", "Si", "Si", "Si", "Si", "Si", "Si", "Si", "Si", "Si", "Si", "Si", "Si", "Si", "Si", "Si", "Si", "Si", "Si", "Si", "Si", "Si", "Si", "Si", "Zr", "Zr", "Zr", "Zr", "Si", "Si", "Ru", "Ru", "Si", "Si", "Ru", "Ru", "Zr", "Zr", "Ru", "Ru", "Si", "Si", "Zr", "Zr", "Zr", "Zr", "Si", "Si", "Ru", "Ru", "Si", "Si", "Ru", "Ru", "Zr", "Zr"], "cartesian_positions_angstrom": [[5.784, 3.127, -12.429], [1.929, 3.127, -12.429], [-1.919, 5.55, -11.866], [1.926, 5.55, -11.866], [3.851, 0.819, -11.316], [0.005, 0.819, -11.318], [3.851, 4.294, -10.279], [0.005, 4.294, -10.277], [5.775, 2.319, -10.208], [1.928, 2.319, -10.207], [3.852, 0.079, -8.49], [0.006, 0.079, -8.491], [1.931, 3.331, -8.112], [-1.916, 3.332, -8.112], [1.929, 1.033, -7.459], [5.775, 1.032, -7.459], [0.007, 4.563, -7.455], [3.854, 4.563, -7.455], [1.923, 1.11, -5.104], [0.0, 4.442, -5.104], [5.77, 1.11, -5.104], [3.846, 4.442, -5.104], [3.846, 2.221, -4.318], [1.923, 5.552, -4.318], [0.0, 2.221, -4.318], [-1.923, 5.552, -4.318], [3.846, 2.221, -1.963], [1.923, 5.552, -1.963], [0.0, 2.221, -1.963], [-1.923, 5.552, -1.963], [-1.923, 3.331, -1.178], [-3.846, 6.662, -1.178], [1.923, 3.331, -1.178], [0.0, 6.662, -1.178], [-1.923, 3.331, 1.178], [-3.846, 6.662, 1.178], [1.923, 3.331, 1.178], [0.0, 6.662, 1.178], [0.0, 4.442, 1.963], [1.923, 1.11, 1.963], [3.846, 4.442, 1.963], [5.77, 1.11, 1.963], [0.0, 4.442, 4.318], [1.923, 1.11, 4.318], [3.846, 4.442, 4.318], [5.77, 1.11, 4.318], [1.923, 5.552, 5.104], [3.846, 2.221, 5.104], [-1.923, 5.552, 5.104], [0.0, 2.221, 5.104], [3.874, 2.219, 7.458], [0.028, 2.218, 7.458], [2.039, 5.606, 7.474], [-1.808, 5.606, 7.474], [-1.918, 3.355, 8.189], [1.928, 3.355, 8.189], [3.966, 0.036, 8.339], [0.12, 0.036, 8.34], [1.069, 3.868, 10.31], [4.916, 3.868, 10.31], [1.071, 6.415, 10.574], [-2.775, 6.415, 10.574], [2.99, 1.768, 10.834], [-0.856, 1.767, 10.836], [2.974, 5.002, 12.009], [-0.872, 5.001, 12.01], [1.07, 2.982, 12.516], [4.916, 2.982, 12.516], [4.881, 0.552, 12.881], [1.04, 0.552, 12.881], [2.977, 6.409, 14.316], [-0.87, 6.405, 14.32], [-2.789, 4.775, 14.282], [1.06, 4.775, 14.282], [-0.863, 2.484, 14.339], [2.984, 2.483, 14.34], [4.908, 0.538, 15.68], [1.06, 0.538, 15.68], [4.904, 3.067, 16.211], [1.058, 3.068, 16.211], [2.98, 4.993, 16.708], [-0.866, 4.991, 16.711], [-0.867, 1.679, 17.639], [2.979, 1.68, 17.641], [1.056, 6.407, 18.11], [-2.79, 6.407, 18.11], [1.065, 3.872, 18.595], [4.906, 3.872, 18.595], [2.989, 3.068, 20.058], [-0.858, 3.064, 20.051], [4.908, 1.464, 20.03], [1.066, 1.464, 20.03], [2.98, 5.839, 20.028], [-0.866, 5.837, 20.027]]}, "structure_relaxed_in_r2scan": {"lattice_angstrom": [[7.693, 0.0, 0.0], [-3.846, 6.662, 0.0], [-0.866, 0.684, 33.785]], "species": ["Ru", "Ru", "Si", "Si", "Zr", "Zr", "Zr", "Zr", "Si", "Si", "Si", "Si", "Si", "Si", "Si", "Si", "Si", "Si", "Si", "Si", "Si", "Si", "Si", "Si", "Si", "Si", "Si", "Si", "Si", "Si", "Si", "Si", "Si", "Si", "Si", "Si", "Si", "Si", "Si", "Si", "Si", "Si", "Si", "Si", "Si", "Si", "Si", "Si", "Si", "Si", "Si", "Si", "Si", "Si", "Si", "Si", "Si", "Si", "Si", "Si", "Si", "Si", "Zr", "Zr", "Zr", "Zr", "Si", "Si", "Ru", "Ru", "Si", "Si", "Ru", "Ru", "Zr", "Zr", "Ru", "Ru", "Si", "Si", "Zr", "Zr", "Zr", "Zr", "Si", "Si", "Ru", "Ru", "Si", "Si", "Ru", "Ru", "Zr", "Zr"], "cartesian_positions_angstrom": [[5.967, 3.248, -12.415], [1.756, 3.247, -12.414], [-1.888, 5.652, -11.885], [1.9, 5.65, -11.886], [3.838, 0.857, -11.251], [-0.0, 0.858, -11.319], [3.845, 4.307, -10.424], [0.004, 4.36, -10.314], [5.769, 2.354, -10.236], [1.895, 2.353, -10.231], [3.868, 0.124, -8.478], [0.02, 0.123, -8.532], [1.939, 3.38, -8.13], [-1.905, 3.378, -8.13], [1.931, 1.074, -7.462], [5.799, 1.074, -7.461], [0.014, 4.616, -7.446], [3.86, 4.618, -7.468], [1.923, 1.11, -5.104], [0.0, 4.442, -5.104], [5.77, 1.11, -5.104], [3.846, 4.442, -5.104], [3.846, 2.221, -4.318], [1.923, 5.552, -4.318], [0.0, 2.221, -4.318], [-1.923, 5.552, -4.318], [3.846, 2.221, -1.963], [1.923, 5.552, -1.963], [0.0, 2.221, -1.963], [-1.923, 5.552, -1.963], [-1.923, 3.331, -1.178], [-3.846, 6.662, -1.178], [1.923, 3.331, -1.178], [0.0, 6.662, -1.178], [-1.923, 3.331, 1.178], [-3.846, 6.662, 1.178], [1.923, 3.331, 1.178], [0.0, 6.662, 1.178], [0.0, 4.442, 1.963], [1.923, 1.11, 1.963], [3.846, 4.442, 1.963], [5.77, 1.11, 1.963], [0.0, 4.442, 4.318], [1.923, 1.11, 4.318], [3.846, 4.442, 4.318], [5.77, 1.11, 4.318], [1.923, 5.552, 5.104], [3.846, 2.221, 5.104], [-1.923, 5.552, 5.104], [0.0, 2.221, 5.104], [3.847, 2.229, 7.472], [0.0, 2.232, 7.481], [2.056, 5.626, 7.462], [-1.794, 5.627, 7.458], [-1.969, 3.393, 8.194], [1.884, 3.393, 8.197], [3.988, 0.046, 8.344], [0.142, 0.042, 8.355], [1.05, 3.854, 10.331], [4.875, 3.85, 10.322], [1.081, 6.365, 10.574], [-2.752, 6.364, 10.575], [2.995, 1.75, 10.935], [-0.853, 1.713, 10.997], [2.99, 5.023, 12.063], [-0.857, 4.971, 11.985], [1.119, 2.988, 12.535], [4.917, 2.987, 12.532], [4.863, 0.557, 12.882], [1.024, 0.555, 12.881], [2.98, 6.616, 14.437], [-0.86, 6.168, 14.325], [-2.98, 4.757, 14.286], [1.274, 4.755, 14.291], [-0.85, 2.675, 14.365], [2.994, 2.377, 14.331], [4.751, 0.536, 15.711], [1.238, 0.537, 15.707], [4.869, 3.056, 16.224], [1.123, 3.05, 16.234], [2.994, 5.01, 16.705], [-0.848, 4.91, 16.807], [-0.863, 1.599, 17.498], [2.999, 1.681, 17.742], [1.055, 6.393, 18.123], [-2.761, 6.399, 18.114], [1.237, 3.859, 18.615], [4.747, 3.862, 18.609], [2.997, 3.169, 20.313], [-0.85, 2.897, 19.915], [4.795, 1.412, 20.035], [1.204, 1.415, 20.041], [2.997, 5.926, 20.012], [-0.852, 5.747, 20.0]]}}], "notes_on_the_results": {"notes": ["at electron barriers under 0.11 eV the Fermi level is inside r²SCAN's own conduction band, whose electrons may hold the barrier up", "the search could add or remove atoms at the chemical potentials given, as if from a reservoir, and the interface energy includes what that gained; had the two crystals been their only source, with pure elements left over, the same cells would give 1.74 J/m², or less if those elements reacted in turn"]}, "run_times": ["structure search with the learned potential PET-MAD, 2 runs (79 to 94 atoms): 418 to 598 s each on 16 vCPUs (AMD EPYC).", "r²SCAN relaxation in our DFT code, 2 runs (79 to 94 atoms): 105 to 118 s each on 16 vCPUs (AMD EPYC).", "r²SCAN single point in our DFT code (79 atoms): 240 s on 16 vCPUs (AMD EPYC).", "r²SCAN single point in our DFT code (94 atoms): 68 s on 16 vCPUs (AMD EPYC)."]}